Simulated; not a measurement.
{"reaction": "PH2(NHtBu) → PH2 + NHtBu", "what": "Loss of NHtBu from (tert-butylamino)phosphine as a radical, in the gas", "ligands": {"NHtBu": "tert-butylamido"}, "about": "Each species is calculated as one uncharged molecule in vacuum, in its lowest form found, whatever its form in a real solid, liquid or vapour. Molecules are chosen to fill series, and some have never been made.", "series": ["Loss of NHtBu from MH2(NHtBu) as a radical, in the gas", "Loss of X from PH2X as a radical, in the gas", "Loss of NHtBu from P(NHtBu)Z2 as a radical, in the gas"], "method": {"program": "The DFT code, in Gaussian basis sets, with all electrons and scalar relativity (X2C).", "structures": "Shapes, conformers and spins were searched with the learned potential OrbMol-v2. The lowest few of each spin were then relaxed in PBE0-D3(BJ), which also gave the harmonic vibrations. That used x2c-TZVPPall on C and H, and the energies' basis on other atoms.", "energies": "Single points on those structures, each with a search for lower electronic states, in x2c-TZVPPall (quadruple zeta from K on) with added diffuse functions, and with no counterpoise correction. Open shells are unrestricted, and so is a singlet where that lowers it. Each species has the spin that is lowest in ωB97M-V, which is the main method. ωB97M(2) is a double hybrid.", "CCSD(T)": "On restricted Hartree–Fock orbitals, in x2c-TZVPPall, plus MP2's change on going to x2c-QZVPPall with added diffuse functions. Hf to Hg instead have cc-pwCVTZ-PP and cc-pwCVQZ-PP, with core potentials. The valence is correlated, with any shells just under it, and the rest is frozen. It isn't extrapolated to a complete basis.", "thermal_terms": "An ideal gas at 1 bar, of rigid rotors with PBE0-D3(BJ)'s unscaled harmonic vibrations. The entropy of modes under about 100 cm⁻¹ is damped by Grimme's formula. Only one conformer counts, so entropies and free energies of floppy molecules are rough. All the methods share these terms, and the spin–orbit shift.", "charges_and_bond_orders": "Intrinsic charges and spin populations come from the DFT code's own form of intrinsic atomic orbitals, and bond orders are Wiberg–Mayer indices in similar orbitals.", "spin_orbit_coupling": "Only degenerate radicals' first-order lowering is counted, from their PBE0 orbitals, or for a free atom from the DFT code's built-in PBE atom."}, "check_against_measurements": "This reaction counts as unchecked, as the check had too few cases like it. On 36 measured main-group bond enthalpies (nearly all to H, halogens or alkyls, and none of them to Ga or In), ωB97M-V is off by a mean of 10 kJ/mol (3.1%), and passes the marks that were set beforehand.", "check_of_the_search": "Of 139 random reactions that were searched again, with 2.5 times the effort and other random starts, 0 of 263 species and 2 of 32 saddles came out over 4 kJ/mol lower. The largest fall in a barrier was 41 kJ/mol (13%). The reaction enthalpies moved by a mean of 0.1 kJ/mol (0.04%). That leaves out 1 whose repeat hadn't ended.", "products_less_reactants": {"enthalpy_at_298_K_kJ_per_mol": {"ωB97M-V": 306.6, "PBE0-D3(BJ)": 292.4, "r²SCAN-D4": 274.1, "ωB97M(2)": 308.3, "CCSD(T)": 298.0}, "agreement": "The 5 values agree on its sign. They span 34 kJ/mol, or 11% of ωB97M-V's.", "its_parts_kJ_per_mol": {"ωB97M-V electronic energy": 325.1, "spin–orbit shift": 0.0, "PBE0-D3(BJ) zero-point energy": -24.2, "heating to 298 K": 5.7}, "PBE0-D3(BJ)_entropy_at_298_K_J_per_mol_K": 174, "ωB97M-V_Gibbs_energy_at_1_bar_kJ_per_mol": {"298 K": 255, "500 K": 219, "700 K": 183}, "D3(BJ)_dispersion's_part_of_PBE0's_value_kJ_per_mol": 11.9}, "the_broken_bond_in_PBE0-D3(BJ)": {"ligand": "NHtBu", "distances_Å": {"P–N": 1.692}, "bond_order": 0.99, "relaxed_force_constant_N_per_m": 377, "ligand's_intrinsic_charge_e": -0.26, "ligand's_Bader_charge_e": -0.69, "electronic_energy_to_part_the_unrelaxed_fragments_kJ_per_mol": 319, "their_relaxation_afterwards_kJ_per_mol": {"the rest": 0, "the ligand": -9}}, "ceilings_on_the_rate": {"method": "A rough ceiling, as no path was searched: the equilibrium constant, times the rate at which the two products would rejoin if every collision of hard spheres 5 Å across did so, and at most kT/h. A barrier to rejoining, a change of spin or the need to line up makes the real rate lower, perhaps by powers of ten. It's the forward rate alone, in the high-pressure limit, so a small molecule at a reactor's pressure can be far slower, and a surface far faster. The rates aren't checked against measurements, and an error of 10 kJ/mol changes one 8-fold at 300 °C. The methods share their entropies, whose error can be tenfold too, and isn't in the spread.", "200 °C": {"log10_of_the_rate_per_s": {"ωB97M-V": -14.8, "PBE0-D3(BJ)": -13.2, "r²SCAN-D4": -11.2, "ωB97M(2)": -15.0, "CCSD(T)": -13.8}, "spread_across_methods_in_powers_of_ten": 3.8, "in_ωB97M-V": {"set_by": "the products' parting", "ΔH_kJ_per_mol": 307, "log10_of_the_prefactor_of_exp(−ΔH/RT)_per_s": 19.1}}, "300 °C": {"log10_of_the_rate_per_s": {"ωB97M-V": -8.9, "PBE0-D3(BJ)": -7.6, "r²SCAN-D4": -5.9, "ωB97M(2)": -9.0, "CCSD(T)": -8.1}, "spread_across_methods_in_powers_of_ten": 3.1, "in_ωB97M-V": {"set_by": "the products' parting", "ΔH_kJ_per_mol": 307, "log10_of_the_prefactor_of_exp(−ΔH/RT)_per_s": 19.1}}, "400 °C": {"log10_of_the_rate_per_s": {"ωB97M-V": -4.7, "PBE0-D3(BJ)": -3.6, "r²SCAN-D4": -2.2, "ωB97M(2)": -4.9, "CCSD(T)": -4.1}, "spread_across_methods_in_powers_of_ten": 2.7, "in_ωB97M-V": {"set_by": "the products' parting", "ΔH_kJ_per_mol": 306, "log10_of_the_prefactor_of_exp(−ΔH/RT)_per_s": 19.0}}}, "species": [{"species": "PH2(NHtBu)", "name": "(tert-butylamino)phosphine", "formula": "C4H12NP", "spin": "singlet", "starts_relaxed": {"by the learned potential": 32, "by DFT, until clearly higher": 1}, "in_PBE0-D3(BJ)": {"bonds_to_the_centre": [{"ligand": "H", "count": 1, "distances_Å": {"P–H": 1.431}, "bond_order": 0.93, "relaxed_force_constant_N_per_m": 302, "ligand's_intrinsic_charge_e": -0.07}, {"ligand": "H", "count": 1, "distances_Å": {"P–H": 1.42}, "bond_order": 0.95, "relaxed_force_constant_N_per_m": 321, "ligand's_intrinsic_charge_e": -0.04}, {"ligand": "NHtBu", "count": 1, "distances_Å": {"P–N": 1.692}, "bond_order": 0.99, "relaxed_force_constant_N_per_m": 377, "ligand's_intrinsic_charge_e": -0.26}], "angles_degrees": {"H–P–H": [92], "H–P–N": [100, 104]}, "centre's_charge_e": {"intrinsic": 0.36, "Bader": 1.76}, "dipole_moment_D": 1.72, "highest_filled_level_eV": -6.92, "orbital_gap_eV": 6.62, "zero_point_energy_kJ_per_mol": 411.4, "entropy_at_298_K_J_per_mol_K": 370, "strongest_harmonic_infrared_bands_[cm⁻¹,km/mol]": [[1022, 54], [1259, 81], [2312, 100], [2381, 71], [3135, 73]], "atoms_Å": "P 0.000 0.000 0.000; H 0.016 0.975 -1.046; H 0.061 0.997 1.010; C -4.021 -0.445 0.314; C -2.817 0.386 -0.109; C -2.954 0.780 -1.579; C -2.729 1.634 0.757; N -1.628 -0.448 0.110; H -4.948 0.111 0.163; H -4.085 -1.363 -0.277; H -3.945 -0.720 1.368; H -2.079 1.341 -1.914; H -3.051 -0.108 -2.207; H -3.834 1.406 -1.736; H -1.891 2.266 0.461; H -2.603 1.365 1.807; H -3.642 2.222 0.655; H -1.772 -1.403 -0.178"}}, {"species": "PH2", "name": "phosphorus dihydride", "formula": "H2P", "spin": "doublet", "⟨S²⟩_in_ωB97M-V": 0.753, "starts_relaxed": {"by the learned potential": 8, "by DFT, until clearly higher": 3}, "in_PBE0-D3(BJ)": {"bonds_to_the_centre": [{"ligand": "H", "count": 2, "distances_Å": {"P–H": 1.423}, "bond_order": 1.0, "relaxed_force_constant_N_per_m": 329, "ligand's_intrinsic_charge_e": 0.01}], "angles_degrees": {"H–P–H": [91]}, "centre's_charge_e": {"intrinsic": -0.02, "Bader": 1.03}, "centre's_intrinsic_spin_population": 1.05, "dipole_moment_D": 0.58, "highest_filled_level_eV": -7.24, "orbital_gap_eV": 4.13, "zero_point_energy_kJ_per_mol": 35.3, "entropy_at_298_K_J_per_mol_K": 213, "strongest_harmonic_infrared_bands_[cm⁻¹,km/mol]": [[1116, 17], [2388, 48], [2398, 57]], "atoms_Å": "P 0.000 0.000 0.000; H -0.328 -0.285 1.355; H 1.155 -0.830 0.067"}}, {"species": "NHtBu", "name": "tert-butylaminyl radical", "formula": "C4H10N", "smiles": "CC(C)(C)[NH]", "spin": "doublet", "⟨S²⟩_in_ωB97M-V": 0.754}], "run_times": ["search over shapes, conformers and spins, with the learned potential OrbMol-v2, 3 runs (3 to 18 atoms): 6 to 44 s each on 4 vCPUs (AMD EPYC).", "PBE0-D3(BJ) relaxations and vibrations, in the DFT code (18 atoms): 86 s on 8 vCPUs (AMD EPYC).", "single points in four functionals, with PBE0's charges and bond orders, in the DFT code (18 atoms): 85 s on 8 vCPUs (AMD EPYC).", "PBE0-D3(BJ) relaxations and vibrations, in the DFT code, 2 runs (3 to 15 atoms): 12 to 48 s each on 4 vCPUs (AMD EPYC).", "single points in four functionals, with PBE0's charges and bond orders, in the DFT code, 2 runs (3 to 15 atoms): 11 to 65 s each on 4 vCPUs (AMD EPYC).", "CCSD(T) in a triple-zeta basis, and MP2 in a quadruple-zeta one, in the DFT code, 2 runs (15 to 18 atoms): 133 to 135 s each on 16 vCPUs (AMD EPYC).", "CCSD(T) in a triple-zeta basis, and MP2 in a quadruple-zeta one, in the DFT code (3 atoms): 4 s on 4 vCPUs (AMD EPYC).", "PBE0-D3(BJ) single points of the two unrelaxed fragments, in the DFT code (15 atoms): 12 s on 4 vCPUs (AMD EPYC)."]}